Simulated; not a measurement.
{"formula": "Y2HfS5", "space_group": "Pnma", "property": "refractive index and optical absorption", "method": {"name": "r²SCAN by independent particles, moved to HSE06's gap, without excitons, local fields, phonons or spin–orbit coupling", "program": "dft", "known_error": "In our tests on 54 crystals with direct gaps over 1.2 eV, it missed the refractive index measured below the gap by 3% on average, while Abbe numbers were about a quarter too high, and absorption near the edge was often only half the measured."}, "notes": ["The onsets share the error of HSE06's gap. In our tests on 150 semiconductors to which it gave 1 to 4 eV, HSE06 missed the measured gap by 0.3 eV on average, and was up to about 1 eV too narrow in ionic ones.", "The remaining notes are on the crystal's structure and ground state.", "The gap in r²SCAN is typically 20 to 30% too narrow, by our tests."], "caution": "Some of these results are doubtful; see the notes after them.", "structure": {"cell": {"a": 11.546, "b": 7.736, "c": 7.257}, "sites": [["Y", "8d", 0.1788, 0.0026, 0.0217], ["Hf", "4c", 0.4946, 0.25, 0.0749], ["S", "4c", 0.2069, 0.25, 0.3109], ["S", "4c", 0.3192, 0.25, 0.8326], ["S", "4c", 0.4965, 0.25, 0.4466], ["S", "8d", 0.0933, 0.0357, 0.6602]], "relaxed_in": "r²SCAN", "starting_structure": "a measured one from the Crystallography Open Database"}, "values": {"refractive_index_at_long_wavelengths": 2.76, "electronic_permittivity": 7.59, "refractive_index_at_589_nm": 2.97, "refractive_index_at_589_nm_by_polarisation": {"along a": 2.95, "along b": 3.01, "along c": 2.96}, "birefringence_at_long_wavelengths": 0.048, "birefringence_at_589_nm": 0.066, "abbe_number": null, "onset_of_direct_absorption_at_1_per_μm_eV": 2.57, "onset_above_band_gap_eV": 0.52, "onset_of_direct_absorption_at_10_per_μm_eV": 3.29, "direct_absorption_at_589_nm_per_μm": 0.11, "efficiency_of_an_ideal_solar_cell_0.5_μm_thick_by_direct_absorption_percent": 10.7}, "ground_state": {"method": "r²SCAN", "program": "dft", "energy_above_hull_meV_per_atom": 12, "magnetic_order": "none"}, "notes_on_the_results": {"notes": ["Every transition is moved up by 0.49 eV, which makes the least direct gap 2.05 eV, as in HSE06. That is also its band gap.", "The transition across r²SCAN's least direct gap, at Γ, is weak: its Kane energy 2|p|²/m is 0.13 eV, as a mean over polarisations (0.00 along a, 0.00 along b and 0.38 along c). The first transition at that point whose mean Kane energy is 1 eV or more lies 1.41 eV higher.", "Direct absorption that is under 1 per μm, but can still matter in a thick piece, begins at the least direct gap of 2.05 eV.", "Some polarisation reaches 1 per μm at 2.44 eV, and at 2.65 eV all of them do, a spread of 0.21 eV. By axis, it is first reached at 2.65 eV along a, 2.44 eV along b and 2.56 eV along c. In between, the strongest absorption falls back to 1.2 per μm, at 2.64 eV.", "Up to 9 eV, the mean ε₂, smoothed, has a peak of 12 at 5.5 eV.", "Light of 589 nm lies above the direct gap, so the index there is the real part of a complex one, which we haven't tested and which can change fast with the wavelength. The mean index rises by 0.2000 from 656 to 486 nm, for an Abbe number of 9.9, which doesn't count, since the crystal absorbs at or near those wavelengths.", "Sunlight (AM1.5G) offers 13.5 mA/cm² above the band gap of 2.05 eV, of which a film 500 nm thick on a mirror, with no reflection at its front, absorbs 6.7. With only the radiative loss of a perfect absorber with that gap, a film's efficiency would be 10.7%."]}, "run_times": {"this_property": ["HSE06 single point with band energies (32 atoms, 18 k-points, bands at 3 k-points): 44 s on 32 vCPUs (AMD EPYC).", "r²SCAN single point with independent-particle optics (32 atoms, 24 k-points, 184 empty bands): 9.6 min on 16 vCPUs (AMD EPYC).", "r²SCAN single point with independent-particle optics (32 atoms, 24 k-points, 1 k-point for the optics, 111 empty bands): 47 s on 4 vCPUs (AMD EPYC).", "Together these used 3.0 vCPU-hours."]}}